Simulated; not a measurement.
{"formula": "Ag2InSnS4", "space_group": "Pmn2_1", "property": "surface energy and work function", "of": {"face": "(1 1 0)", "termination": "InS, with S at 0.36 Å beneath it as cut"}, "method": {"name": "r²SCAN+rVV10 on a slab", "program": "dft", "known_error": "In our r²SCAN tests, work functions were 0.2 eV too low on average and up to 0.7 (37 faces of 16 crystals), and five elements' mean surface energies within 21% of measurement; compounds' are untested."}, "notes": ["The surface stress is rough: in our test on one face of a metal, it went from 0.8 to 1.9 N/m with the mesh and the thickness.", "The cut breaks 5.5 Ag–S (2.54 to 2.58 Å) and 2.7 In–S (2.47 Å) bonds per nm², for the two new faces together.", "The slab is bare and stoichiometric. A learned potential (PET-OMat) chose its cut and starting positions, from which r²SCAN+rVV10 relaxed it, with its middle held. A reconstruction may have been missed, and no other thickness was tried.", "The values leave out spin–orbit coupling."], "caution": "Some of these results are doubtful; see the notes after them.", "structure": {"cell": {"a": 8.763, "b": 6.887, "c": 6.528}, "sites": [["Ag", "4b", 0.2525, 0.1882, 0], ["In", "2a", 0, 0.662, 0.0014], ["Sn", "2a", 0, 0.3043, 0.5149], ["S", "2a", 0, 0.3224, 0.1294], ["S", "2a", 0, 0.6552, 0.6175], ["S", "4b", 0.236, 0.8284, 0.1103]], "relaxed_in": "r²SCAN+rVV10", "starting_structure": "a calculated one from the Alexandria database", "slab": {"atoms": 32, "thickness_A": 10.8, "surface_cell": {"a": 6.53, "b": 11.15, "gamma": 90.0}}}, "values": {"surface_energy_J_per_m2": 0.35, "work_function_eV": null, "tensile_surface_stress_averaged_over_directions_N_per_m": 0.2, "outer_atoms_move_out_from_slab_middle_A": {"S": -0.15, "In": 0.67}}, "ground_state": {"method": "r²SCAN+rVV10", "program": "dft", "energy_above_hull_meV_per_atom": 124, "magnetic_order": "none"}, "notes_on_the_results": {"notes": ["The crystal has next to no gap, but the slab has one of 1.21 eV, and its Fermi level is taken at the middle of that. So its levels are unreliable, and aren't given as values.", "Relaxing moves Ag atoms by up to 1.1 Å, so the values are of a face that has rearranged, and may no longer end as it was cut.", "Relaxed in a learned potential, the crystal itself gains a little by distorting, which may have lowered this surface energy by up to 0.02 J/m².", "The atoms of so soft a crystal can stay where the learned potential left them, with forces under the limit, so the outer atoms' moves are unsure.", "Another cut of this face gives 0.31 J/m²."]}, "run_times": {"this_property": ["The learned potential PET-OMat, first guess at the structure, which DFT may not use (16 atoms): 12 s on 4 vCPUs (AMD EPYC).", "The learned potential PET-OMat, screening and relaxations of candidate slabs, 4 runs (at most 112 atoms): from 49 s (1 face) to 5.9 min (13 faces) on 16 vCPUs (Intel Xeon), summing to 8.6 min.", "r²SCAN+rVV10 relaxation in a fixed cell, 4 runs (32 atoms, cell with vacuum): from 38 s (30 k-points, 4 steps) to 86 s (36 k-points, 7 steps) on 16 vCPUs (AMD EPYC), summing to 4.2 min.", "r²SCAN+rVV10 single point, 7 runs: from 29 s (16 atoms, 630 k-points) to 1.8 min (32 atoms, 72 k-points, cell with vacuum) on 16 vCPUs, summing to 6.5 min.", "r²SCAN+rVV10 single point with band energies, 2 runs (32 atoms, 45 k-points, bands at 14 k-points, cell with vacuum): 68 s to 1.8 min each on 16 vCPUs.", "Together these used 5.9 vCPU-hours.", "These runs were for 4 cuts of its faces together."]}}